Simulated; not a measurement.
{"fragment": "CH4", "formula": "CH4", "face": "RhAl(110)", "about": "Part of a network of reactions for the thermal atomic layer deposition of RhAl on itself. The slab was cut from the crystal at rev-vdW-DF2's lattice (a = 2.990 Å), and is 6.4 Å thick, with its lowest 50% of atoms held and Al and Rh outermost. In rev-vdW-DF2 it had the lowest surface energy of 8 endings of 5 low-index faces that aren't polar, each in its smallest cell, at chemical potentials midway between those of the film's equilibria with its two neighbouring solids. In rev-vdW-DF2's tests of this slab with Cl, CO and an adatom, a finer k-mesh than the energies' moved an energy of adsorption by up to 0.04 eV (2.3%), a wider cell (where the site was the same) by 0.009 eV (0.5%), and more held layers by 0.06 eV (3.7%), where the percentages are of those energies' mean size.", "method": "Plane-wave PAW DFT. rev-vdW-DF2 made the structures and vibrations, from starts that learned potentials proposed, and r²SCAN+rVV10, optB88-vdW and RPBE are single points on those structures. optB88-vdW is close kin to rev-vdW-DF2, so their agreement shows little, and RPBE has no dispersion, so it binds large fragments too weakly. A star marks what is adsorbed. Each fragment is alone in its cell on a clean face, where a film that grows is crowded and rough. Energies are electronic, with no zero-point energy unless they say so. The slab is Al32Rh32, with its lowest 32 atoms held, in a cell of 1.01 nm² by 25 Å, with a dipole correction. Its k-mesh is 2×2 shifted for structures and 3×3 for energies, which are extrapolated from a Gaussian smearing of 0.2 eV. Each energy had a search for lower electronic states. rev-vdW-DF2's also tested for a magnet, and the other methods have spin only where it found one. Free molecules and solids were relaxed in rev-vdW-DF2 too, in cells and meshes of their own, and each method has one cutoff for them and the slab. Atoms count as bonded within 1.22 times the sum of their covalent radii plus 0.1 Å, and hollows of different stacking aren't told apart. Wavenumbers are with the slab held still, so by the reduced mass the stretch of a bond to one of its atoms is too low, by up to about half where that atom is much the lighter.", "search": "The learned potential PET-MAD relaxed 32 starts, which were made by docking it at random sites. It then tried 16 changes to the lowest. Another learned potential relaxed 96 more starts. DFT relaxed 5 of the proposed structures.", "known_errors": ["Against 9 binding energies of H, O and small molecules on Ru, Rh and Ir, derived from measurements, the mean absolute error was 0.33 eV (29% of the mean size) in rev-vdW-DF2, 0.49 (43%) in r²SCAN+rVV10, 0.33 (29%) in optB88-vdW and 0.29 (25%) in RPBE. In rev-vdW-DF2, all of them were too strong. RPBE's error is mostly that of NH₃ and two alkanes, which it binds too weakly or not at all. In rev-vdW-DF2, 7 differences between them of over 0.2 eV (0.61 on average) were 25% off, and 100% had the right sign. So rev-vdW-DF2 missed our pass mark (0.2 eV and 25%, with differences under 50% off and 85% right in sign). Trends between faces are barely tested. No measured case had a halogen, a precursor or a large ligand, or was on Mo or a compound.", "A random 75 early fragments were searched again, about three times as hard and from another seed. In rev-vdW-DF2 that found a state over 0.1 eV lower (3% of a mean formation energy) in 6 of them, by at most 0.8 eV. The larger ones among them had had about 50 to 65 starts on PET-MAD, where later ones have 112."], "adsorption_energy_eV": {"reaction": "CH4(g) → CH4*", "rev-vdW-DF2": -0.12, "r²SCAN+rVV10": -0.15, "optB88-vdW": -0.16, "RPBE": 0.07, "range": "0.23 eV, 184% of their mean size (0.04 eV without RPBE)", "signs": "differ, but only by RPBE's"}, "desorption": {"about": "Whole, by detailed balance with an ideal gas, assuming that every collision sticks with no barrier, on 15 sites a nm². It may react sooner. The adsorbate's atoms vibrate harmonically on a rigid slab, with imaginary modes and those under 50 cm⁻¹ raised to that, which understates the entropy of what is loosely bound.", "°C": [200, 300, 400], "rev-vdW-DF2_zero_point_change_on_adsorbing_eV": 0.01, "free_energy_of_adsorption_at_10_Pa_eV": {"rev-vdW-DF2": [0.66, 0.81, 0.96], "r²SCAN+rVV10": [0.64, 0.79, 0.93], "optB88-vdW": [0.63, 0.78, 0.92]}, "log10_rate_constant_per_s": {"rev-vdW-DF2": [11.4, 11.4, 11.4], "r²SCAN+rVV10": [11.1, 11.2, 11.2], "optB88-vdW": [11.0, 11.1, 11.1], "range": [0.4, 0.3, 0.3]}, "unbound_at_this_structure_or_too_weakly_bound_for_a_rate_in": ["RPBE"]}, "in_rev-vdW-DF2": {"bonded": "no bond to the slab", "bonds_to_the_slab_Å": "none, and the nearest contact is 3.02 Å", "own_bonds_Å": {"C1–H2": 1.1, "C1–H3": 1.1, "C1–H4": 1.1, "C1–H5": 1.1}, "bader_charge_e": -0.03, "bader_charges_e": {"C1": -0.01, "H2": -0.01, "H3": -0.0, "H4": -0.01, "H5": 0.0}, "work_function_eV": {"clean": 5.05, "with_it": 4.98}, "largest_move_of_a_slab_atom_Å": 0.01, "wavenumbers_cm-1": "35i 19 44 57 80 104 1278 1283 1286 1496 1498 2929 3023 3048 3054", "structure_Å": "C1 0.00 0.00 3.57; H2 -0.07 -0.82 2.84; H3 0.87 0.62 3.33; H4 -0.91 0.61 3.52; H5 0.11 -0.42 4.58"}, "run_times": ["a search for a fragment's poses with the learned potential PET-MAD (69 atoms): 65 s on 16 vCPUs (AMD EPYC).", "relaxations with a learned potential, and not DFT (69 atoms): 9 s on one shared H100.", "rev-vdW-DF2 relaxation of a slab, 6 runs (64 to 69 atoms): 21 to 439 s each on 16 vCPUs (AMD EPYC, Intel Xeon).", "rev-vdW-DF2 single point on a slab, with a search for lower electronic states, 3 runs (64 to 69 atoms): 12 to 187 s each on 16 vCPUs (AMD EPYC).", "r²SCAN+rVV10 single point on a slab, with a search for lower electronic states, 2 runs (64 to 69 atoms): 72 to 169 s each on 16 vCPUs (AMD EPYC, Intel Xeon).", "optB88-vdW single point on a slab, with a search for lower electronic states, 2 runs (64 to 69 atoms): 21 to 102 s each on 16 vCPUs (AMD EPYC, Intel Xeon).", "RPBE single point on a slab, with a search for lower electronic states, 2 runs (64 to 69 atoms): 18 to 25 s each on 16 vCPUs (AMD EPYC).", "rev-vdW-DF2 force constants of an adsorbate by finite differences in the DFT code (69 atoms): 279 s on 16 vCPUs (AMD EPYC)."]}